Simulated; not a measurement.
{"formula": "BaPuO4(OH)·H2O", "space_group": "P-1", "property": "relaxed structure and formation energy", "method": {"name": "r²SCAN+U (U = 1 eV on Pu)", "program": "dft", "known_error": "On 18 oxides and halides of Np and Pu in our tests, each left out of the fit of its elements' energies, it missed measured formation enthalpies by 0.04 eV per atom on average, but, partly against estimated enthalpies, it put some halides 0.05 to 0.27 too low."}, "notes": ["A learned potential took the relaxation's first steps, and DFT finished it. No distortion of lower symmetry was looked for, except any that an order of spins or orbitals brings, so the crystal may be unstable against one.", "The values with spin–orbit coupling rest on a further run, with no atom moved and the spins started along c. All the others leave it out.", "The hull is built from a list of measured and predicted phases of these elements, in the same method. Most of those were relaxed by a learned potential and then loosely by DFT, which in a few left the potential's cell as it was.", "The energies of the metals with a U, and of O₂, F₂ and Cl₂, each have a shift that is fitted to measured formation enthalpies.", "The density takes Pu's mass number as 244.", "The formation energy leaves out zero-point energy, which matters with so much hydrogen.", "A label such as Pu1 counts that element's sites, in the structure's order.", "The formation energy is relative to bcc Ba, Pu's fitted energy, O₂'s fitted energy and H₂ molecules.", "Our list of phases has no other structure of this formula, so none was compared.", "The moments on plutonium are the spins alone, without the orbital moment, which opposes the spin and is usually as large or larger. The real moments on plutonium, and their order, may be quite different, or they may vanish.", "Plutonium has no stable isotope, so this crystal is radioactive.", "The formation energy isn't corrected for spin–orbit coupling.", "In our tests on NpO₂ and PuO₂, the gap in r²SCAN+U was 0.9 to 1.4 eV too narrow (against the measured gaps in McCleskey et al., J. Appl. Phys. 113, 013515, 2013).", "With spin–orbit coupling a gap in r²SCAN+U is usually too narrow, so it needn't be nearer the real one than the gap without.", "r²SCAN+U can choose the wrong magnetic order, or give one to a crystal that really has none."], "caution": "Some of these results are doubtful; see the notes after them.", "structure": {"cell": {"a": 6.737, "b": 6.988, "c": 7.395, "alpha": 89.5, "beta": 65.68, "gamma": 66.13}, "sites": [["Ba", "2i", 0.2091, 0.4599, 0.1672], ["Pu", "1a", 0, 0, 0], ["Pu", "1h", 0.5, 0.5, 0.5], ["O", "2i", 0.0769, 0.2314, 0.9801], ["O", "2i", 0.2115, 0.4921, 0.5389], ["O", "2i", 0.2481, 0.8407, 0.0705], ["O", "2i", 0.2925, 0.8649, 0.66], ["O", "2i", 0.3197, 0.082, 0.3268], ["O", "2i", 0.4659, 0.4346, 0.7521], ["H", "2i", 0.2633, 0.9539, 0.563], ["H", "2i", 0.3449, 0.9641, 0.2378], ["H", "2i", 0.4773, 0.0628, 0.3152]], "relaxed_in": "r²SCAN+U (U = 1 eV on Pu)", "before_relaxation": {"source": "a guess, made by putting other elements into another crystal's structure, and relaxing or resizing it with learned potentials", "space_group": "P-1", "cell": {"a": 6.853, "b": 7.027, "c": 7.375, "alpha": 89.6, "beta": 65.57, "gamma": 66.62}, "sites": [["Ba", "2i", 0.2026, 0.4661, 0.1687], ["Pu", "1a", 0, 0, 0], ["Pu", "1h", 0.5, 0.5, 0.5], ["O", "2i", 0.0789, 0.2302, 0.98], ["O", "2i", 0.2167, 0.486, 0.542], ["O", "2i", 0.2333, 0.8479, 0.0836], ["O", "2i", 0.2937, 0.8573, 0.6652], ["O", "2i", 0.3216, 0.088, 0.3255], ["O", "2i", 0.4696, 0.4347, 0.7534], ["H", "2i", 0.266, 0.9493, 0.5703], ["H", "2i", 0.3406, 0.9723, 0.2373], ["H", "2i", 0.478, 0.0715, 0.3079]]}}, "values": {"formation_energy_eV_per_atom": -2.064, "energy_above_hull_meV_per_atom": 18, "band_gap_eV": 2.37, "gap_is_direct": true, "least_direct_gap_eV": 2.37, "density_g_per_cm3": 5.6, "volume_Å3_per_atom": 12.95, "magnetic_order": "ferrimagnetic", "kind_of_order_is_decided_in_this_method": true, "net_moment_μB_per_formula_unit": 0.0, "band_gap_with_spin_orbit_eV": 1.86, "dimensions_of_bonding": 3, "is_polar": false, "nearest_neighbours_Å": {"O–H": 0.97, "Pu–O": 1.86, "Ba–O": 2.65}, "neighbours": {"Ba": "9 O at 2.65 to 3.07 Å", "Pu1 and Pu2": "6 O (4 at 1.86 to 1.87 and 2 at 2.36 to 2.38 Å) [PuO₆ octahedron, uneven bonds, angles 87 to 93°]", "O1, O2, O3 and O6": "1 Pu at 1.86 to 1.87 Å and 2 Ba at 2.65 to 3.07 Å", "O4": "1 H at 0.97 Å and 2 Pu at 2.36 and 2.38 Å (Pu–O–Pu 125°)", "O5": "2 H at 0.97 and 0.98 Å (109° apart) and 1 Ba at 2.83 Å", "H1, H2 and H3": "1 O at 0.97 to 0.98 Å, facing 1 O at 1.89 to 1.96 Å (O–H···O 152 to 161°)"}, "shortest_distances_of_other_pairs_Å": {"Ba–Pu": 3.8, "Ba–Ba": 3.94}, "lowest_mixture_of_other_formulas": [{"formula": "BaPuO4", "space_group": "Pbcm", "share_of_atoms": 0.545, "formation_energy_eV_per_atom": -2.996, "structure_is_by_analogy": true}, {"formula": "H2O", "space_group": "Cmc2_1", "share_of_atoms": 0.409, "formation_energy_eV_per_atom": -1.094, "structure_is_from": "the Materials Project"}, {"formula": "O2", "share_of_atoms": 0.045}], "energy_above_that_mixture_meV_per_atom": 18}, "notes_on_the_results": {"notes": ["Through its 9 O, Ba shares a face with 1 Ba, edges with 2 Ba and 2 Pu, and corners with 4 Pu. Through its 6 O, each Pu shares edges with 2 Ba, and corners with 4 Ba and 2 Pu (Pu–O–Pu 125°).", "Its opposed Pu moments are equal, as in an antiferromagnet, and it counts as ferrimagnetic only because no symmetry relates their sites.", "Occupations of the f shells' natural orbitals, out of 1 for each spin, with U = 1 eV on Pu: Pu1, majority 0.99, 0.60, 0.58, 0.28, 0.26, 0.21, 0.19 and minority 0.51, 0.49, 0.24, 0.21, 0.20, 0.18, 0.00; Pu2, majority 0.99, 0.60, 0.58, 0.27 × 2, 0.22, 0.18 and minority 0.51, 0.50, 0.25, 0.21, 0.20, 0.18, 0.00. These 5f orbitals are found without spin–orbit coupling, which would mix them, so the real states are combinations of them.", "The electrons with a U may settle in several states, and this is the lowest that a search found in this cell.", "The band gap is direct, at the zone-boundary point k = (0, 0.5, −0.5). Both edges of the gap belong to the spin of the positive moments. Here k is in the reciprocal axes of the conventional cell."]}, "run_times": {"relaxation_and_ground_state": ["The learned potential PET-OMat, first guess at the structure, which DFT may not use (22 atoms): 14 s on 4 vCPUs (AMD EPYC).", "r²SCAN+U single point, 25 runs (spin-polarised): from 9 s (22 atoms, 3×3×3 k-mesh, light settings) to 1.8 min (44 atoms, 75 k-points) on 16 vCPUs, summing to 14 min.", "r²SCAN+U single point (22 atoms, 36 k-points, light settings): 36 s on 4 vCPUs (Intel Xeon).", "r²SCAN+U search for the lowest filling of the orbitals, 2 runs (22 atoms, 12 k-points, spin-polarised, light settings): 13 to 34 s each on 4 vCPUs (AMD EPYC).", "r²SCAN+U relaxation (22 atoms, 36 k-points, spin-polarised, 10 steps): 4.0 min on 16 vCPUs (Intel Xeon).", "r²SCAN+U single point with band energies, 3 runs (22 atoms, spin-polarised): from 29 s (3×3×3 k-mesh, bands at 15 k-points) to 91 s (150 k-points, bands at 127 k-points) on 16 vCPUs (Intel Xeon), summing to 3.5 min.", "r²SCAN+U+SOC single point with band energies, 2 runs (22 atoms, 3×3×3 k-mesh): 2.0 min (bands at 15 k-points) and 12 min (with a search for the band edges over many further k-points) on 16 vCPUs (Intel Xeon).", "Together these used 9.7 vCPU-hours."]}}